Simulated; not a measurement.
{"material": "amorphous SiO₂/largely crystalline HfO₂ with an oxide layer of Ho", "family": "dipole layers between amorphous silica and largely crystalline hafnia", "design": {"dopant": "Ho", "codopant": null, "share": 50}, "added_cations_1e14_per_cm2": {"Ho": 7.26}, "method": "Learned potentials made this structure. NEP89 quenched the two films, and PET-MAD relaxed them, and then, with every mass set to 25 u, melted the middle of the stack at 5000 K, held it at 3200 K for 4.5 ps, cooled it to 1400 K in 9 ps and then to 100 K, and relaxed it. r²SCAN in our DFT code at 500 eV (PAW, Γ point, dipole correction) then relaxed it for up to 12 steps, towards 0.12 eV/Å. Atoms tagged 0 stayed where the potentials put them, and those tagged 2 moved as one body. The undoped stacks' and crystalline oxides' values were calculated beforehand in our DFT code, with the same PAW files. A threshold shift is the vacuum step of a blank, which is the same stack with a layer of HfO₂, less this stack's. The learned potential is poor for open 4f shells, so it melted Y in place of Ho, and only the DFT relaxation tells the two apart. There Ho is trivalent, with its 4f electrons held in the core, so their levels are left out of the gap.", "check_against_measurements": "This method missed its check: for six elements, differences between mean shifts were 0.32 V off, where 0.25 was allowed and predicting no change gives 0.44. That supports a large change's direction, and not its size. The other quantities are unchecked. No measured shift was compared for Ho.", "limits": "There is no silicon channel, gate metal or fixed charge, and the layer was put at the interface by hand. The potentials have no explicit long-range electrostatics. PET-MAD's energies favour large dipoles more than r²SCAN's do, so it probably exaggerates differences between layers. The slab's free faces can set its gap. The melt's height is fixed by an assumed volume for each oxide, which the added thickness mostly repeats.", "note": "This is one small glass. Its step scatters from glass to glass by 0.6 to 1.2 V, depending on the layer, so only the mean of many is a prediction. A state's shares are as our DFT code divides it among the atoms, and another division would give other shares.", "caution": "Some of these results are doubtful; see the notes after them.", "zero_of_the_shifts": "The blank only adds HfO₂ to HfO₂, which should shift nothing, yet its vacuum step lies 0.26 ± 0.05 V from that of the stack with no layer, for an unknown cause. So the zero of these shifts is unsure by about that much, and those from the blank were mostly more negative than the measured ones.", "threshold_shift_of_all_cells_V": {"mean": -0.288, "standard_error": 0.065, "cells": 128, "mean_from_the_stack_with_no_layer": -0.023}, "r2SCAN": {"vacuum_step_hafnia_less_silica_eV": -2.213, "slab_gap_eV": 4.209, "highest_filled_state_shares": {"Si": 0.02, "O": 0.96, "Hf": 0.01, "Ho": 0.01}, "lowest_empty_state_shares": {"Si": 0.0, "O": 0.39, "Hf": 0.61, "Ho": 0.0}, "threshold_shift_V": -0.092, "largest_force_left_eV_per_angstrom": 0.054, "dopants": {"Ho": {"effective_coordination_number": 4.86, "oxygen_bond_angstrom": 2.236, "share_of_its_oxygens_on_Si": 0.63, "share_of_its_oxygens_on_Hf": 0.47}}, "Si_O_Si_bridges": 39, "oxygens_on_one_Si": 18, "O_O_bonds": 0}, "structure_from_the_learned_potentials": {"cell_angstrom": [10.5, 10.5, 29.0], "elements": "Si O Si Si Si O O Si O O Si O O O O O Si O Si O O O O Si O Si Si O O O O Si O O O Si Si Si O O O Si Si Si Si O Si O O O O O O Si O O Si O O O O O O O O O Si O O Si O O Hf Hf O O O O Hf O Hf O O O O O O O Hf O O O O Hf Hf O O O Hf Hf O O Hf Hf O O O Hf O O O O O O O Hf Hf O Hf O O O O O O O O Hf O Hf O Hf Hf O O Hf O Hf O Hf O Hf Hf O O O O Ho Ho O O O O Ho Ho O Ho O O Ho O O Ho Ho", "tags": "00010100000110000111010101100011010000111011011010101100001101001110101121222121112211121121222212212221221122112221221111221112121121122122111111111111111111111111", "positions_angstrom": [[4.517, 4.554, 6.055], [3.075, 4.313, 6.748], [4.161, 9.939, 6.072], [6.875, 10.018, 13.318], [8.043, 7.101, 6.138], [5.041, 2.241, 15.803], [4.951, 3.144, 5.399], [3.866, 0.668, 8.553], [1.1, 3.578, 8.415], [8.564, 9.489, 8.504], [5.426, 1.963, 6.416], [8.837, 10.479, 10.851], [1.047, 0.228, 12.174], [9.339, 2.092, 8.143], [1.422, 2.11, 6.308], [8.844, 5.83, 5.541], [1.598, 0.598, 6.889], [6.59, 8.511, 13.8], [6.428, 1.483, 15.421], [7.517, 8.097, 10.447], [9.036, 8.365, 6.2], [6.558, 6.126, 12.02], [6.899, 2.22, 6.981], [8.78, 5.138, 16.495], [2.257, 0.732, 8.367], [6.276, 7.113, 10.784], [8.755, 9.078, 10.075], [7.51, 6.721, 7.636], [4.508, 1.939, 7.77], [8.569, 0.456, 6.247], [0.142, 5.811, 11.53], [0.047, 7.444, 11.807], [5.689, 4.797, 7.162], [9.591, 7.699, 13.055], [2.621, 10.382, 5.853], [6.006, 6.187, 7.934], [9.541, 4.578, 6.257], [8.461, 1.982, 6.762], [5.022, 8.199, 10.865], [5.862, 6.138, 9.524], [10.073, 8.159, 10.415], [9.264, 9.726, 7.036], [1.471, 3.429, 14.069], [4.275, 3.57, 15.238], [1.624, 3.633, 6.862], [3.621, 9.717, 12.354], [1.975, 9.548, 12.675], [5.227, 0.574, 5.601], [9.206, 5.788, 17.944], [0.638, 4.596, 5.998], [1.055, 3.419, 12.456], [5.017, 7.252, 7.214], [4.33, 0.337, 10.071], [4.806, 9.764, 11.202], [9.304, 4.631, 7.89], [4.519, 5.859, 5.064], [5.155, 7.275, 5.587], [0.322, 10.137, 7.081], [8.408, 10.461, 13.646], [5.862, 0.357, 14.359], [6.736, 7.377, 5.203], [7.31, 4.48, 16.784], [4.384, 8.617, 5.166], [4.37, 9.854, 7.712], [1.542, 8.062, 12.158], [9.934, 3.449, 10.384], [10.309, 4.267, 11.785], [8.979, 3.137, 5.74], [6.16, 10.367, 11.887], [10.008, 3.449, 8.776], [2.139, 9.593, 14.303], [9.034, 3.804, 12.665], [3.627, 2.953, 22.416], [1.84, 6.622, 19.796], [8.87, 1.542, 21.93], [3.629, 1.58, 23.89], [1.88, 4.07, 22.113], [3.699, 9.833, 16.414], [0.128, 2.956, 22.411], [7.092, 2.645, 20.341], [5.369, 1.221, 19.817], [3.524, 2.677, 20.244], [5.376, 1.542, 21.93], [3.625, 6.84, 23.861], [8.834, 2.75, 18.366], [0.055, 5.437, 20.03], [3.549, 0.167, 20.002], [1.882, 9.327, 22.102], [5.324, 6.595, 19.832], [5.334, 10.36, 18.326], [7.128, 4.401, 23.934], [1.352, 4.909, 14.641], [3.624, 4.398, 23.936], [0.131, 8.21, 22.382], [5.376, 5.548, 23.5], [8.876, 4.068, 22.119], [5.301, 2.705, 18.459], [3.633, 9.636, 23.92], [8.88, 0.286, 23.508], [0.257, 9.117, 17.926], [5.375, 4.068, 22.124], [0.13, 4.401, 23.928], [7.13, 8.207, 22.386], [3.548, 3.966, 18.576], [0.127, 6.84, 23.854], [5.373, 6.795, 21.908], [3.868, 7.094, 15.514], [8.918, 6.856, 19.743], [5.385, 9.325, 22.105], [1.88, 6.8, 21.904], [8.892, 8.51, 18.434], [3.539, 5.412, 20.009], [7.125, 1.582, 23.891], [0.132, 9.638, 23.92], [0.13, 1.582, 23.881], [8.888, 1.36, 19.892], [3.632, 8.208, 22.383], [7.125, 6.841, 23.862], [6.944, 3.888, 18.705], [3.632, 7.944, 20.233], [7.313, 0.752, 16.58], [5.317, 5.197, 18.304], [8.872, 6.797, 21.904], [7.134, 9.637, 23.925], [7.262, 5.465, 19.885], [2.005, 7.874, 18.151], [10.459, 0.208, 19.538], [1.879, 5.548, 23.492], [0.143, 7.862, 16.27], [7.125, 2.954, 22.417], [0.164, 2.716, 20.267], [6.919, 9.11, 18.185], [8.877, 5.548, 23.494], [5.213, 7.793, 18.183], [7.331, 0.194, 19.632], [5.383, 0.286, 23.509], [1.883, 1.544, 21.928], [0.139, 4.032, 18.595], [8.88, 9.325, 22.102], [1.883, 0.286, 23.506], [7.064, 8.078, 16.456], [1.812, 1.284, 19.751], [3.613, 9.294, 18.422], [7.028, 7.966, 20.113], [1.936, 10.48, 18.084], [0.202, 7.959, 20.18], [7.481, 2.518, 14.703], [7.281, 4.78, 13.497], [9.71, 1.208, 12.242], [9.967, 4.024, 16.469], [0.593, 2.168, 14.708], [1.771, 5.255, 18.136], [1.785, 2.694, 18.231], [4.362, 8.974, 14.608], [1.973, 0.628, 15.878], [10.363, 0.071, 16.51], [1.867, 6.392, 16.108], [3.036, 2.898, 14.353], [5.33, 4.6, 14.566], [8.826, 8.255, 14.935], [3.627, 4.342, 16.508], [8.438, 5.953, 15.132], [9.205, 1.908, 16.049], [5.662, 6.276, 16.361]]}, "structure_after_r2SCAN": {"cell_angstrom": [10.5, 10.5, 29.0], "elements": "Si O Si Si Si O O Si O O Si O O O O O Si O Si O O O O Si O Si Si O O O O Si O O O Si Si Si O O O Si Si Si Si O Si O O O O O O Si O O Si O O O O O O O O O Si O O Si O O Hf Hf O O O O Hf O Hf O O O O O O O Hf O O O O Hf Hf O O O Hf Hf O O Hf Hf O O O Hf O O O O O O O Hf Hf O Hf O O O O O O O O Hf O Hf O Hf Hf O O Hf O Hf O Hf O Hf Hf O O O O Ho Ho O O O O Ho Ho O Ho O O Ho O O Ho Ho", "tags": "00010100000110000111010101100011010000111011011010101100001101001110101121222121112211121121222212212221221122112221221111221112121121122122111111111111111111111111", "positions_angstrom": [[4.517, 4.554, 6.055], [3.075, 4.313, 6.748], [4.161, 9.939, 6.072], [6.483, 10.301, 13.396], [8.043, 7.101, 6.138], [4.63, 2.616, 15.828], [4.951, 3.144, 5.399], [3.866, 0.668, 8.553], [1.1, 3.578, 8.415], [8.564, 9.489, 8.504], [5.426, 1.963, 6.416], [8.496, 10.658, 10.823], [0.678, 0.411, 12.11], [9.339, 2.092, 8.143], [1.422, 2.11, 6.308], [8.844, 5.83, 5.541], [1.598, 0.598, 6.889], [6.154, 8.83, 13.946], [5.99, 1.825, 15.448], [7.262, 8.28, 10.421], [9.036, 8.365, 6.2], [6.34, 6.331, 12.051], [6.899, 2.22, 6.981], [8.244, 5.546, 16.489], [2.257, 0.732, 8.367], [6.066, 7.253, 10.769], [8.532, 9.228, 10.093], [7.51, 6.721, 7.636], [4.508, 1.939, 7.77], [8.569, 0.456, 6.247], [-0.26, 6.002, 11.602], [-0.282, 7.623, 11.927], [5.689, 4.797, 7.162], [9.247, 7.944, 13.146], [2.621, 10.382, 5.853], [6.006, 6.187, 7.934], [9.541, 4.578, 6.257], [8.461, 1.982, 6.762], [4.77, 8.285, 10.899], [5.776, 6.222, 9.522], [9.834, 8.356, 10.536], [9.264, 9.726, 7.036], [1.037, 3.798, 14.163], [3.858, 3.942, 15.265], [1.624, 3.633, 6.862], [3.28, 9.855, 12.342], [1.619, 9.763, 12.666], [5.227, 0.574, 5.601], [8.638, 6.228, 17.93], [0.638, 4.596, 5.998], [0.698, 3.698, 12.554], [5.017, 7.252, 7.214], [4.194, 0.404, 10.091], [4.532, 9.839, 11.251], [9.304, 4.631, 7.89], [4.519, 5.859, 5.064], [5.155, 7.275, 5.587], [0.322, 10.137, 7.081], [8.025, 10.729, 13.674], [5.456, 0.727, 14.346], [6.736, 7.377, 5.203], [6.765, 4.911, 16.763], [4.384, 8.617, 5.166], [4.37, 9.854, 7.712], [1.213, 8.225, 12.305], [9.824, 3.552, 10.378], [9.954, 4.437, 11.781], [8.979, 3.137, 5.74], [5.84, 10.517, 11.934], [10.008, 3.449, 8.776], [1.752, 9.959, 14.289], [8.623, 3.942, 12.562], [3.057, 3.479, 22.391], [1.293, 7.122, 19.769], [8.3, 2.068, 21.906], [3.059, 2.107, 23.866], [1.31, 4.597, 22.089], [3.223, 10.294, 16.411], [-0.442, 3.483, 22.386], [6.548, 3.154, 20.328], [4.844, 1.711, 19.804], [2.948, 3.206, 20.229], [4.805, 2.069, 21.905], [3.055, 7.367, 23.836], [8.276, 3.202, 18.332], [-0.487, 5.95, 19.992], [3.005, 0.696, 19.986], [1.312, 9.854, 22.077], [4.776, 7.121, 19.803], [4.804, 10.845, 18.334], [6.557, 4.928, 23.91], [0.897, 5.285, 14.706], [3.054, 4.925, 23.911], [-0.44, 8.737, 22.357], [4.805, 6.075, 23.475], [8.306, 4.594, 22.094], [4.767, 3.196, 18.461], [3.063, 10.163, 23.895], [8.31, 0.813, 23.483], [-0.266, 9.566, 17.917], [4.805, 4.595, 22.099], [-0.441, 4.928, 23.904], [6.56, 8.734, 22.362], [3.009, 4.463, 18.569], [-0.444, 7.367, 23.829], [4.803, 7.322, 21.883], [3.362, 7.516, 15.523], [8.363, 7.349, 19.718], [4.814, 9.852, 22.08], [1.31, 7.327, 21.879], [8.356, 9.006, 18.432], [2.99, 5.932, 19.984], [6.554, 2.109, 23.867], [-0.438, 10.165, 23.895], [-0.441, 2.108, 23.856], [8.338, 1.849, 19.877], [3.061, 8.735, 22.359], [6.554, 7.368, 23.838], [6.404, 4.39, 18.704], [3.075, 8.469, 20.219], [6.847, 1.045, 16.604], [4.79, 5.691, 18.314], [8.301, 7.324, 21.88], [6.564, 10.164, 23.901], [6.721, 5.977, 19.878], [1.487, 8.355, 18.124], [9.915, 0.721, 19.494], [1.309, 6.075, 23.468], [-0.384, 8.253, 16.296], [6.555, 3.481, 22.392], [-0.401, 3.229, 20.246], [6.387, 9.591, 18.126], [8.307, 6.075, 23.47], [4.648, 8.286, 18.148], [6.784, 0.691, 19.632], [4.812, 0.813, 23.484], [1.313, 2.071, 21.904], [-0.397, 4.519, 18.569], [8.31, 9.852, 22.078], [1.313, 0.813, 23.481], [6.582, 8.38, 16.515], [1.264, 1.788, 19.722], [3.083, 9.793, 18.423], [6.466, 8.48, 20.09], [1.405, 10.96, 18.061], [-0.338, 8.471, 20.149], [7.073, 2.85, 14.763], [6.926, 4.984, 13.53], [9.332, 1.382, 12.205], [9.438, 4.443, 16.474], [0.139, 2.565, 14.818], [1.242, 5.741, 18.096], [1.239, 3.187, 18.212], [3.908, 9.375, 14.662], [1.468, 0.989, 15.839], [9.88, 0.468, 16.469], [1.365, 6.848, 16.088], [2.59, 3.244, 14.448], [4.91, 4.948, 14.55], [8.343, 8.546, 14.941], [3.218, 4.771, 16.505], [7.959, 6.298, 15.085], [8.758, 2.307, 16.103], [5.138, 6.662, 16.337]]}, "notes_on_the_results": {"known_limit": "Where our DFT code holds a lanthanide's 4f shell in the core, it uses pslibrary's PAW files with an added f projector. That projector was set by agreement with VASP, so a repeat in VASP isn't wholly independent. "}, "run_times": ["melt and quench of 2 cells with the learned potential PET-MAD, 64 runs (164 atoms): 2,412 to 5,199 s each on 4 vCPUs (AMD EPYC, Intel Xeon).", "r²SCAN relaxation in our DFT code, 128 runs (164 atoms): 117 to 1,041 s each on 16 vCPUs (AMD EPYC, Intel Xeon).", "HSE06 single point in our DFT code, 4 runs (164 atoms): 493 to 879 s each on 16 vCPUs (AMD EPYC, Intel Xeon)."]}